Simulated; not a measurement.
{"formula": "BaGa2O4", "space_group": "Ama2", "property": "refractive index and optical absorption", "method": {"name": "r²SCAN by independent particles, moved to HSE06's gap, without excitons, local fields, phonons or spin–orbit coupling", "program": "dft", "known_error": "In our tests on 54 crystals with direct gaps over 1.2 eV, it missed the refractive index measured below the gap by 3% on average, while Abbe numbers were about a quarter too high, and absorption near the edge was often only half the measured."}, "notes": ["The remaining notes are on the crystal's structure and ground state.", "The gap in r²SCAN is typically 20 to 30% too narrow, by our tests."], "values": {"refractive_index_at_long_wavelengths": 1.75, "electronic_permittivity": 3.07, "refractive_index_at_589_nm": 1.78, "refractive_index_at_589_nm_by_polarisation": {"along a": 1.76, "along b": 1.79, "along c": 1.78}, "birefringence_at_long_wavelengths": 0.026, "birefringence_at_589_nm": 0.027, "abbe_number": 42, "onset_of_direct_absorption_at_1_per_μm_eV": 4.89, "onset_above_band_gap_eV": 0.08, "onset_of_direct_absorption_at_10_per_μm_eV": 5.58, "direct_absorption_at_589_nm_per_μm": 0, "efficiency_of_an_ideal_solar_cell_0.5_μm_thick_by_direct_absorption_percent": 0.0}, "structure": {"cell": {"a": 8.887, "b": 9.323, "c": 5.334}, "sites": [["Ba", "4b", 0.25, 0.0035, 0], ["Ga", "8c", 0.053, 0.3276, 0.0229], ["O", "4a", 0, 0, 0.6642], ["O", "4b", 0.25, 0.3007, 0.1188], ["O", "8c", 0.0398, 0.3248, 0.6795]], "relaxed_in": "r²SCAN", "starting_structure": "a calculated one from the Open Quantum Materials Database"}, "ground_state": {"method": "r²SCAN", "program": "dft", "energy_above_hull_meV_per_atom": 11, "magnetic_order": "none"}, "notes_on_the_results": {"notes": ["Every transition is moved up by 1.09 eV, which makes the least direct gap 4.81 eV, as in HSE06. That is also its band gap.", "The transition across r²SCAN's least direct gap, at Γ, is weak: its Kane energy 2|p|²/m is 0.46 eV, as a mean over polarisations (0.00 along a, 1.4 along b and 0.00 along c). The first transition at that point whose mean Kane energy is 1 eV or more lies 0.03 eV higher.", "Some polarisation reaches 1 per μm at 4.85 eV, and at 5.04 eV all of them do, a spread of 0.19 eV. By axis, it is first reached at 4.85 eV along a, 4.94 eV along b and 5.04 eV along c.", "Up to 12 eV, the mean ε₂, smoothed, has peaks of 3.3 at 7.9 eV and 2.9 at 10.0 eV.", "The onsets share the error of HSE06's gap. In our tests on crystals other than halides to which it gave 4 to 6 eV, HSE06 missed 14 measured band gaps by 0.4 eV on average, nearly always too narrow, and 28 edges of absorption by as much, either way.", "The remaining notes are on the crystal's structure and ground state.", "The crystal lies 11 meV per atom above another structure of this formula, one built by analogy with a form of BaFe₂O₄, in space group Cmc2_1."]}, "run_times": {"this_property": ["HSE06 single point with band energies (14 atoms, 32 k-points, bands at 1 k-point): 19 s on 16 vCPUs (AMD EPYC).", "r²SCAN single point with independent-particle optics, 2 runs (14 atoms, 108 k-points): 46 s (1 k-point for the optics, 36 empty bands) and 4.0 min (56 empty bands) on 4 vCPUs.", "Together these used 24 vCPU-minutes."]}}